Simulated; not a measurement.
{"formula": "TiMn5Al4", "space_group": "P4/mmm", "property": "Bader charges", "method": {"name": "r²SCAN, with Bader's analysis of the density", "program": "our DFT code", "known_error": "In our tests on over 100 crystals, our DFT code's and VASP's mean charges of an element differed by 0.01 e in the median, and by about 0.3 e at most, in perchlorates, where our DFT code's match a calculation with all the electrons."}, "notes": ["Sites are numbered by element in the order of the structure's list, and are given only where an element's atoms differ by 0.05 e or more.", "A Bader charge is not an oxidation state: in a salt it's usually smaller, and in an alloy it also counts how the atoms share the space.", "Our own script averages the atoms' charges, and gives any maximum of the density on a bond between two like atoms of a non-metal or metalloid to those atoms.", "Electrons between the atoms, as in an electride, count as an atom's unless the density has a maximum there.", "The remaining notes are on the crystal's structure and ground state.", "r²SCAN can give a metal moments that are too large, or that the real one lacks, and can choose the wrong order.", "r²SCAN's large moments on Mn made several metals' volumes over 5% too large in our tests."], "structure": {"cell": {"a": 3.086, "c": 14.836}, "sites": [["Ti", "1a", 0, 0, 0], ["Mn", "1d", 0.5, 0.5, 0.5], ["Mn", "2h", 0.5, 0.5, 0.1007], ["Mn", "2h", 0.5, 0.5, 0.3015], ["Al", "2g", 0, 0, 0.1993], ["Al", "2g", 0, 0, 0.4007]], "relaxed_in": "r²SCAN", "starting_structure": "a calculated one from the Alexandria database"}, "values": {"mean_charges_e": {"Ti": 1.07, "Mn": -0.62, "Al": 0.51}, "charges_of_unlike_sites_e": {"Mn1": -0.55, "Mn2": -0.73, "Mn3": -0.55, "Al1": 0.48, "Al2": 0.54}, "mean_basin_volumes_Å3": {"Ti": 10.8, "Mn": 16.3, "Al": 12.2}}, "ground_state": {"method": "r²SCAN", "program": "our DFT code", "energy_above_hull_meV_per_atom": 53, "magnetic_order": "ferrimagnetic"}, "run_times": {"this_property": ["Our DFT code, r²SCAN single point with Bader charges (10 atoms, 676 k-points, spin-polarised): 22 s on 16 vCPUs (AMD EPYC)."]}}